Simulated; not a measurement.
{"series": "F on the dangling bonds in a stack of SiO₂ on 4H-SiC(1-100)", "what_changes": "the site", "about": "These values are gathered from the members' own records, and the series may have further members that aren't given here. A pair of members is compared in the methods that have both. The methods disagree on it if two put it in opposite orders, each by more than any stated margin, and it's otherwise too close to tell if one is within that margin. Signs are counted likewise. A percentage is null where the mean size is within the margin. Agreement between methods doesn't show that they're right.", "quantities": [{"quantity": "the binding energy against the free atoms or radicals, in eV, with the Fermi level at mid-gap in 4H-SiC", "methods_and_checks": ["Plane-wave PAW DFT, with waves that fade out about a cutoff of 510 eV and end at 561, the one k-point (¼, ¼, ¼) and 0.01 eV of Gaussian smearing. The meta-GGA r²SCAN and the screened hybrid HSE06 each relaxed all the atoms, at a fixed lattice. The learned potential PET-MAD proposed the forms. Each defect is in its lowest held charge, and a group such as OH is whole unless a note says otherwise. A layer's band edges are calculated apart, in the same functional on a k-mesh, and lined up by the potential at its inner atoms. They are the bulk material's, and lack a thin layer's confinement, though a monolayer's are those of the lone sheet. A crystal's have r²SCAN's shift from spin–orbit coupling, which nothing else has, and a glass's lie in the tails of its bands. Against 10 measured activation energies of H₂'s reaction with dangling bonds and of the H's loss, with zero-point terms, HSE06 was 0.35 eV off on average (16% of their size). That missed our marks, but beat predicting no change between like cases. The others' mean misses were: HISS 0.36 eV (17%), r²SCAN 0.39 eV (18%). At the Si and Ge of a channel, its barriers counted from H₂ in the gas were on average 0.33 eV too low (21%), and its energies to free an H atom 0.48 eV too high (18%). Some of the measured barriers count from H₂ dissolved in the oxide, which could move that first error by 0.1 eV (6%) either way. Those are all in Si, SiGe, SiC or SiO₂, and no other material's, passivant's or step's energy was checked. r²SCAN's anharmonic X–H stretches were on average 2.6% from 12 measured ones, some of them on free surfaces. That failed our check, as it did no better between like cases than predicting no change. Against 10 measured levels of dangling bonds at Si and SiC under SiO₂, HSE06 was 0.58 eV off on average (28% of the gap). That failed our check, as it did no better between like cases than predicting no change. On Si its +1/0 levels were on average 0.31 eV too low (28%), and its 0/−1 levels 0.13 eV too high (12%). On SiC those of a C adatom over a second-layer C, which may not be the measured centre, were 2.01 eV too high (62%). On the hollow site, which was tried afterwards, its +1/0 level was 0.43 eV too low (13%), and its 0/−1 level 0.92 eV too high (28%). Against 46 measured levels of main-group defects in bulk crystals, placed in the middle of such stacks' channels, HSE06 gave a value for 43, and was 0.13 eV off on average (7% of the gap). That missed our marks, but beat predicting no change between like cases. Against 24 measured levels of transition metals placed likewise, HSE06 was 0.18 eV off on average (13% of the gap). That passed our check. Against 9 measured levels in insulators, which are less surely assigned, HSE06 gave a value for 7, and was 0.54 eV off on average (8% of the insulator's calculated gap), mostly too low. That missed our marks, but beat predicting no change between like cases. Against 36 measured valence offsets at insulators, HSE06 was 0.73 eV off on average (36% of their size), mostly too low. That missed our marks, but beat predicting no change between like cases. HSE06's isotropic hyperfine couplings were a median of 22% from 9 measured ones. That missed our marks, but beat predicting no change between like cases."], "members": [{"member": "a dangling bond on Si, backed by three C, at H162, 0.3 Å into the 4H-SiC from interface 1, 4H-SiC(1-100) under SiO₂", "note": "At mid-gap HSE06 has the charge +1 when bare, and 0 with the passivant. The stack was built round an H atom at this site, so a larger passivant may have less room than one that was there as the insulator grew.", "HSE06": 6.36, "HISS": 6.48, "r²SCAN": 6.56}, {"member": "a dangling bond on Si, backed by three C, at H164, 0.4 Å into the 4H-SiC from interface 2, 4H-SiC(1-100) under SiO₂", "note": "At mid-gap HSE06 has the charge +1 when bare, and 0 with the passivant. The stack was built round an H atom at this site, so a larger passivant may have less room than one that was there as the insulator grew. Bare: In r²SCAN charge 0 lies 2.05 eV lower, by its relaxation alone, once the defect has moved to a site nearby, which isn't counted here.", "HSE06": 5.34, "HISS": 5.42, "r²SCAN": 5.72}], "agreement": {"margin": 0.05, "all methods": {"on_each_member's_sign": {"agree": 2, "disagree": 0}, "on_each_pair's_order": {"agree": 1, "disagree": 0}}, "HISS against HSE06": {"on_each_member's_sign": {"agree": 2, "disagree": 0}, "on_each_pair's_order": {"agree": 1, "disagree": 0}, "mean_difference": 0.1, "mean_absolute_difference_as_percent_of_the_mean_size": 1.7, "mean_absolute_difference_in_changes_between_members_as_percent_of_their_mean_size": 3.9}, "r²SCAN against HSE06": {"on_each_member's_sign": {"agree": 2, "disagree": 0}, "on_each_pair's_order": {"agree": 1, "disagree": 0}, "mean_difference": 0.29, "mean_absolute_difference_as_percent_of_the_mean_size": 5.0, "mean_absolute_difference_in_changes_between_members_as_percent_of_their_mean_size": 17.6}}}, {"quantity": "the energy that passivation takes up, in eV, with atoms exchanged with their elements and the Fermi level at mid-gap in 4H-SiC", "methods_and_checks": ["Plane-wave PAW DFT, with waves that fade out about a cutoff of 510 eV and end at 561, the one k-point (¼, ¼, ¼) and 0.01 eV of Gaussian smearing. The meta-GGA r²SCAN and the screened hybrid HSE06 each relaxed all the atoms, at a fixed lattice. The learned potential PET-MAD proposed the forms. Each defect is in its lowest held charge, and a group such as OH is whole unless a note says otherwise. A layer's band edges are calculated apart, in the same functional on a k-mesh, and lined up by the potential at its inner atoms. They are the bulk material's, and lack a thin layer's confinement, though a monolayer's are those of the lone sheet. A crystal's have r²SCAN's shift from spin–orbit coupling, which nothing else has, and a glass's lie in the tails of its bands. Against 10 measured activation energies of H₂'s reaction with dangling bonds and of the H's loss, with zero-point terms, HSE06 was 0.35 eV off on average (16% of their size). That missed our marks, but beat predicting no change between like cases. The others' mean misses were: HISS 0.36 eV (17%), r²SCAN 0.39 eV (18%). At the Si and Ge of a channel, its barriers counted from H₂ in the gas were on average 0.33 eV too low (21%), and its energies to free an H atom 0.48 eV too high (18%). Some of the measured barriers count from H₂ dissolved in the oxide, which could move that first error by 0.1 eV (6%) either way. Those are all in Si, SiGe, SiC or SiO₂, and no other material's, passivant's or step's energy was checked. r²SCAN's anharmonic X–H stretches were on average 2.6% from 12 measured ones, some of them on free surfaces. That failed our check, as it did no better between like cases than predicting no change. Against 10 measured levels of dangling bonds at Si and SiC under SiO₂, HSE06 was 0.58 eV off on average (28% of the gap). That failed our check, as it did no better between like cases than predicting no change. On Si its +1/0 levels were on average 0.31 eV too low (28%), and its 0/−1 levels 0.13 eV too high (12%). On SiC those of a C adatom over a second-layer C, which may not be the measured centre, were 2.01 eV too high (62%). On the hollow site, which was tried afterwards, its +1/0 level was 0.43 eV too low (13%), and its 0/−1 level 0.92 eV too high (28%). Against 46 measured levels of main-group defects in bulk crystals, placed in the middle of such stacks' channels, HSE06 gave a value for 43, and was 0.13 eV off on average (7% of the gap). That missed our marks, but beat predicting no change between like cases. Against 24 measured levels of transition metals placed likewise, HSE06 was 0.18 eV off on average (13% of the gap). That passed our check. Against 9 measured levels in insulators, which are less surely assigned, HSE06 gave a value for 7, and was 0.54 eV off on average (8% of the insulator's calculated gap), mostly too low. That missed our marks, but beat predicting no change between like cases. Against 36 measured valence offsets at insulators, HSE06 was 0.73 eV off on average (36% of their size), mostly too low. That missed our marks, but beat predicting no change between like cases. HSE06's isotropic hyperfine couplings were a median of 22% from 9 measured ones. That missed our marks, but beat predicting no change between like cases."], "members": [{"member": "a dangling bond on Si, backed by three C, at H162, 0.3 Å into the 4H-SiC from interface 1, 4H-SiC(1-100) under SiO₂", "note": "At mid-gap HSE06 has the charge +1 when bare, and 0 with the passivant. The stack was built round an H atom at this site, so a larger passivant may have less room than one that was there as the insulator grew.", "HSE06": -5.58, "HISS": -5.83, "r²SCAN": -5.71}, {"member": "a dangling bond on Si, backed by three C, at H164, 0.4 Å into the 4H-SiC from interface 2, 4H-SiC(1-100) under SiO₂", "note": "At mid-gap HSE06 has the charge +1 when bare, and 0 with the passivant. The stack was built round an H atom at this site, so a larger passivant may have less room than one that was there as the insulator grew. Bare: In r²SCAN charge 0 lies 2.05 eV lower, by its relaxation alone, once the defect has moved to a site nearby, which isn't counted here.", "HSE06": -4.56, "HISS": -4.78, "r²SCAN": -4.86}], "agreement": {"margin": 0.05, "all methods": {"on_each_member's_sign": {"agree": 2, "disagree": 0}, "on_each_pair's_order": {"agree": 1, "disagree": 0}}, "HISS against HSE06": {"on_each_member's_sign": {"agree": 2, "disagree": 0}, "on_each_pair's_order": {"agree": 1, "disagree": 0}, "mean_difference": -0.235, "mean_absolute_difference_as_percent_of_the_mean_size": 4.6, "mean_absolute_difference_in_changes_between_members_as_percent_of_their_mean_size": 2.9}, "r²SCAN against HSE06": {"on_each_member's_sign": {"agree": 2, "disagree": 0}, "on_each_pair's_order": {"agree": 1, "disagree": 0}, "mean_difference": -0.215, "mean_absolute_difference_as_percent_of_the_mean_size": 4.2, "mean_absolute_difference_in_changes_between_members_as_percent_of_their_mean_size": 16.7}}}]}